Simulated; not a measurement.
{"property": "core-level binding energies and their shifts (XPS)", "surface": "bare W(110)", "species": "BuSH (butanethiol), adsorbed whole. Its S is bonded to 2 W of the surface.", "structure_from": "r²SCAN+rVV10 in our DFT code relaxed it, after a search with a learned potential. It's the lowest structure found in which the adsorbate stays whole, but the search also met a lower product of a reaction. In that functional it lies at -2.16 eV from the clean slab and the free adsorbate.", "series": ["Core levels after adsorption of H2S and the thiols, RSH, on bare W(110), changing the group R", "Core levels after adsorption of butyl compounds, BuX, on bare W(110), changing the head group X", "Core levels after adsorption of BuSH on the close-packed faces of bare metals, changing the metal", "Core levels after adsorption of BuSH on the metals, nitrides and oxides that meet in selective deposition, changing the surface"], "slab": "The slab was cut from the bulk crystal, with 4 atomic layers. The lowest 2 are held at the bulk's places. Here its cell has 64 W, 4 C, S and 10 H in all, on 1.13 nm², which makes 0.88 of the added species per nm².", "definition": "A binding energy is the energy that takes one electron out of that atom's core shell, with the other electrons relaxed and the nuclei held, as in the main line of an X-ray photoelectron spectrum (XPS). It counts from the Fermi level. For a shift from a gas, the clean face's work function is added. A shift is this line less the other, so that a positive one is a higher binding energy. Its initial-state part is the change in the depth of the shell's Kohn–Sham level without a hole, and its final-state part is the rest, which is negative where the hole is better screened. Satellites, multiplets and vibrations are left out.", "method": "Plane-wave PAW DFT in VASP 6.6.1, in r²SCAN, RPBE and PBEsol, all on that one structure, with a cutoff of 450 eV, real-space projectors, Gaussian smearing of 0.15 eV, a Γ-centred 3×3 mesh, and the Coulomb kernel cut off across the vacuum. The PAW files are W_sv_GW, C, S_GW and H. Each energy is the difference of two self-consistent total energies, with and without the hole (ΔSCF). The hole is spherical and has no spin, and the rest of the core is frozen. The runs have no spin. The electron goes to the Fermi level. Our own classical correction, for a charge and its mirror image with the calculated dipole, takes out the repulsion of the hole's periodic images. Charges are Bader's, from critic2, and count the hole's own. They're only a rough guide to a shift, since a hole makes its atom's basin swell, and the border between two atoms of one element moves easily. So a species' gain of Bader electrons overstates what the hole draws from the slab, most of all where its atom is bonded to the surface. A bond here is a distance within about 0.4 Å of the sum of two covalent radii.", "scale": "The calculation gives only differences, so each functional is made to match one measured line of each element, which no shift depends on: S 2p3/2 at 170.2 eV in H2S gas (as given by Jolly, 1980); C 1s at 290.84 eV in CH4 gas (as given by Wang and Chong, 2025); W 4f7/2 at 31.4 eV from the Fermi level in tungsten (as given by the X-Ray Data Booklet).", "known_errors": "Our lab check was on faces of metals, clean and with atoms or small molecules. r²SCAN missed 19 measured shifts of the substrate's own top atoms by 0.07 eV on average, or 20% of their mean size (RPBE by 0.06 eV and PBEsol by 0.06 eV), and by 0.1 at most, and had the right sign in 15 of the 15 of 0.2 eV or more. It missed 34 binding energies by 0.20 eV on average, or 0.05% (RPBE by 0.26 eV and PBEsol by 0.27 eV), and by 0.7 at most. In a change of those from one species or surface to another it missed by 0.29 eV, or 23% of the changes' mean size. That met our own marks. It had no case like this one, with such a species on this sort of substrate, so these values' errors may be larger. On the molecules by which we chose the PAW files, r²SCAN's shifts differed on average from those of all-electron PySCF, whose whole core relaxes, by 0.29 eV for S (6%; 6 molecules; 0.05 eV in the final-state part alone), 0.05 eV for C (1%; 10 molecules; 0.03 eV in the final-state part alone) and 0.07 eV for W (1%; 4 molecules; 0.03 eV in the final-state part alone). In tests on Al, Cu or Ru, a line moved by 0.02 eV on average and 0.07 at most with the holes twice as far apart, at the same coverage (6 holes, in PBEsol); by 0.01 eV on average and 0.02 at most with a finer k-mesh (6 holes, in PBEsol); by 0.04 eV on average and 0.14 at most with a cutoff of 600 eV and exact projectors (6 holes, in r²SCAN). At the top of a tall species the holes' distance moved one by 0.11 eV. No thicker slab of a metal was tested. No shift of a surface species from a free molecule was checked against measurements, and such a one also has the error of the face's vacuum level. The lines are for this coverage, and include the field of the species in the other cells. In three PBEsol tests outside metals, a quarter of the coverage moved a line by 0.14 to 0.37 eV, or 14 to 27% of the species' change to the vacuum level. A line also depends on its structure: bonds 0.02 Å shorter moved one molecule's Hf 4f by 0.22 eV.", "substrate": {"about": "Its own lines are of a hole in a supercell of 64 atoms of the bulk crystal, at the slab's calculated lattice. The scales' crystals have lattices of their own, so even a pure metal's line can differ a little from the one that sets its scale.", "binding_energy_eV": {"W 4f7/2": {"r²SCAN": 31.39, "RPBE": 31.39, "PBEsol": 31.39}}, "clean_face's_work_function_eV": {"r²SCAN": 4.92, "RPBE": 4.68, "PBEsol": 4.92}, "work_function_with_the_species_in_r²SCAN_eV": 3.89}, "lines": [{"line": "S 2p3/2", "atom": "S1", "which_is": "S in BuSH, bonded to H and C, and to 2 W of the surface", "atoms_like_it_with_itself": 1, "bond_lengths_ang": {"H": [1.36], "C": [1.85], "surface W": [2.42, 2.44]}, "height_over_the_clean_face's_outermost_heavy_atom_ang": 2.0, "binding_energy_eV": {"r²SCAN": 164.08, "RPBE": 164.06, "PBEsol": 164.06}, "shifts": [{"from": "free BuSH's S bonded to H and C", "eV": {"r²SCAN": -0.04, "RPBE": -0.27, "PBEsol": -0.1}, "initial-state_part_in_r²SCAN_eV": 3.19, "final-state_part_in_r²SCAN_eV": -3.23}], "in_r²SCAN": {"bader_charge_without_and_with_the_hole_e": [-0.26, -0.4], "species'_gain_of_bader_electrons_with_the_hole": 0.76, "correction_for_the_hole's_images_already_included_eV": 0.0}}, {"line": "C 1s", "atom": "C2", "which_is": "C in BuSH, bonded to 2 H, C and S", "atoms_like_it_with_itself": 1, "bond_lengths_ang": {"H": [1.09, 1.09], "C": [1.51], "S": [1.85]}, "height_over_the_clean_face's_outermost_heavy_atom_ang": 3.3, "binding_energy_eV": {"r²SCAN": 285.02, "RPBE": 284.99, "PBEsol": 285.02}, "shifts": [{"from": "free BuSH's C bonded to 2 H, C and S", "eV": {"r²SCAN": -1.35, "RPBE": -1.53, "PBEsol": -1.4}, "initial-state_part_in_r²SCAN_eV": 1.43, "final-state_part_in_r²SCAN_eV": -2.78}], "in_r²SCAN": {"bader_charge_without_and_with_the_hole_e": [-0.17, -1.08], "species'_gain_of_bader_electrons_with_the_hole": 0.69, "correction_for_the_hole's_images_already_included_eV": -0.03}}, {"line": "C 1s", "atom": "C3", "which_is": "C in BuSH, bonded to 2 H and 2 C", "atoms_like_it_with_itself": 1, "bond_lengths_ang": {"H": [1.1, 1.1], "C": [1.52, 1.52]}, "height_over_the_clean_face's_outermost_heavy_atom_ang": 4.1, "doubt": "With a hole in every cell the work function is under 2 eV, so the species probably draws too many electrons. In one such test, putting the holes twice as far apart cut those by 30%, and the line by 0.11 eV. The hole draws much of an electron from the slab, although it lies over 4 Å above the surface. That state may be weak in a spectrum, whose main line would then lie higher.", "binding_energy_eV": {"r²SCAN": 285.05, "RPBE": 285.1, "PBEsol": 285.03}, "shifts": [{"from": "free BuSH's C bonded to 2 H and 2 C (the one at 290.70 eV in r²SCAN, 1.52 and 1.53 Å from its heavy neighbours)", "eV": {"r²SCAN": -0.73, "RPBE": -0.87, "PBEsol": -0.81}, "initial-state_part_in_r²SCAN_eV": 0.93, "final-state_part_in_r²SCAN_eV": -1.66}], "in_r²SCAN": {"bader_charge_without_and_with_the_hole_e": [0.07, -1.08], "species'_gain_of_bader_electrons_with_the_hole": 0.41, "correction_for_the_hole's_images_already_included_eV": -0.16}}, {"line": "C 1s", "atom": "C4", "which_is": "C in BuSH, bonded to 2 H and 2 C", "atoms_like_it_with_itself": 1, "bond_lengths_ang": {"H": [1.1, 1.1], "C": [1.51, 1.52]}, "height_over_the_clean_face's_outermost_heavy_atom_ang": 3.6, "binding_energy_eV": {"r²SCAN": 284.91, "RPBE": 284.93, "PBEsol": 284.9}, "shifts": [{"from": "free BuSH's C bonded to 2 H and 2 C (the one at 290.65 eV in r²SCAN, 1.52 and 1.53 Å from its heavy neighbours)", "eV": {"r²SCAN": -0.82, "RPBE": -0.98, "PBEsol": -0.89}, "initial-state_part_in_r²SCAN_eV": 1.26, "final-state_part_in_r²SCAN_eV": -2.08}], "in_r²SCAN": {"bader_charge_without_and_with_the_hole_e": [0.04, -1.07], "species'_gain_of_bader_electrons_with_the_hole": 0.45, "correction_for_the_hole's_images_already_included_eV": -0.09}}, {"line": "C 1s", "atom": "C5", "which_is": "C in BuSH, bonded to 3 H and C", "atoms_like_it_with_itself": 1, "bond_lengths_ang": {"H": [1.09, 1.09, 1.09], "C": [1.52]}, "height_over_the_clean_face's_outermost_heavy_atom_ang": 4.3, "doubt": "With a hole in every cell the work function is under 2 eV, so the species probably draws too many electrons. In one such test, putting the holes twice as far apart cut those by 30%, and the line by 0.11 eV.", "binding_energy_eV": {"r²SCAN": 284.95, "RPBE": 285.01, "PBEsol": 284.89}, "shifts": [{"from": "free BuSH's C bonded to 3 H and C", "eV": {"r²SCAN": -0.78, "RPBE": -0.91, "PBEsol": -0.87}, "initial-state_part_in_r²SCAN_eV": 0.77, "final-state_part_in_r²SCAN_eV": -1.55}], "in_r²SCAN": {"bader_charge_without_and_with_the_hole_e": [0.03, -1.11], "species'_gain_of_bader_electrons_with_the_hole": 0.37, "correction_for_the_hole's_images_already_included_eV": -0.19}}, {"line": "W 4f7/2", "atom": "W6", "which_is": "surface W bonded to 10 W, and to S of the species", "atoms_like_it_with_itself": 2, "bond_lengths_ang": {"W": "2.70 to 3.20", "species S": [2.42]}, "height_over_the_clean_face's_outermost_heavy_atom_ang": 0.0, "binding_energy_eV": {"r²SCAN": 31.16, "RPBE": 31.17, "PBEsol": 31.18}, "shifts": [{"from": "the substrate's own line", "eV": {"r²SCAN": -0.23, "RPBE": -0.22, "PBEsol": -0.21}, "initial-state_part_in_r²SCAN_eV": -0.1, "final-state_part_in_r²SCAN_eV": -0.13}], "in_r²SCAN": {"bader_charge_without_and_with_the_hole_e": [0.14, -0.45], "range_of_the_like_atoms'_initial-state_shifts_from_this_one_eV": [0.0, 0.06], "correction_for_the_hole's_images_already_included_eV": 0.0}}], "agreement_of_the_functionals": {"shifts_whose_sign_they_agree_on": 5, "shifts_whose_sign_they_disagree_on": 0, "other_shifts_within_0.1_eV_of_zero_in_one_or_more": 1, "their_mean_span": "0.14 eV, or 22% of the shifts' mean size"}, "clean_face's_top_atoms'_binding_energies_in_r²SCAN_eV": ["W bonded to 10 W, 0.0 Å deep: 31.16", "W bonded to 14 W, 2.2 Å deep: 31.40"], "structure": {"about": "In Å, with z along the outward normal. The atoms with lines are numbered, and the rest of the species and the slab's nearest atoms follow.", "cell_ang": [[10.951, 0.0, 0.0], [-3.65, 10.325, 0.0], [0.0, 0.0, 22.0]], "atoms": ["S1 0.00 0.00 0.00", "C2 -0.14 1.33 1.28", "C3 -2.47 0.59 2.06", "C4 -1.57 1.72 1.57", "C5 -3.90 1.07 2.30", "W6 -1.37 -0.02 -1.99", "H -3.93 1.87 3.05", "H -4.32 1.47 1.37", "H -4.54 0.26 2.64", "H -2.49 -0.21 1.31", "H -2.05 0.16 2.98", "H -2.01 2.15 0.65", "H -1.55 2.54 2.30", "H 0.38 0.93 2.16", "H 0.44 2.16 0.88", "H -0.02 -1.06 0.86", "W 1.44 -0.05 -1.97", "W -4.08 -0.03 -2.04", "W -0.42 1.25 -4.20", "W -2.26 -1.33 -4.22", "W -2.25 2.56 -2.04", "W -0.43 -2.65 -2.07", "W 0.50 2.58 -2.07", "W -3.16 1.25 -4.20", "W 0.48 -1.32 -4.19", "W -3.17 -2.62 -2.05"]}, "run_times": ["the ground state of a slab in VASP, in PBEsol and then RPBE and then r²SCAN (79 atoms): 5,219 s on 16 vCPUs (AMD EPYC).", "a core hole of a slab in VASP, in PBEsol and then RPBE and then r²SCAN, 6 runs (79 atoms): 4,070 to 5,855 s each on 16 vCPUs (AMD EPYC, Intel Xeon)."]}